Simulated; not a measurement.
{"material": "amorphous Si₆₃N₃₇ at 2.671 g/cm³", "family": "covalent amorphous films", "design": {"base": "Si", "second": "N", "second_percent": 37, "third": null, "third_percent": 0, "fourth": null, "fourth_percent": 0, "packing": 99}, "nominal_atomic_percent": {"N": 37.0, "Si": 63.0}, "method": "One cell of this glass, which learned potentials quenched from the melt and DFT then relaxed. One cell's values scatter about the glass's. Springs hindered gas molecules from forming while it was hot, and where there is Si they also hinder any O from bonding to C or H. The density is an input. So fast a quench leaves far more dangling bonds than a real film has, and the composition may really crystallise or unmix. VASP then calculated the cells in r²SCAN+rVV10 at one k-point, without spin. A cell counts as relaxed if no force is over 0.15 eV/Å. A learned potential proposes how the ions follow a strain or a field, and directions in which it slides are pinned. That can leave one cell's modulus a fifth too high. The moduli are Voigt's averages, an upper bound. Neighbours are counted within 0.4 Å of the sum of their covalent radii but not across four-membered rings, and their means are over the atoms other than hydrogen. The mean bond length averages each kind of bond's median, and leaves out bonds to hydrogen. The formation energy is from the elements' crystals and molecules, whose runs had their own cutoff and k-meshes, with no correction. The electrons' responses are plain r²SCAN's. The spectrum is of independent electrons on a finer mesh, with the empty bands raised by HSE06's shift. The index is at 633 nm, from ε∞ in a finite field, with that spectrum's dispersion. A defect's absorption can pull a cell's index below √ε∞.", "check_against_measurements": {"summary": "Against measurements on deposited films, at their measured densities, this method's mean error, and its root-mean-square error in a change, were: Young's modulus 15% high and 31% (9 cases, and 4 with no value); index 31% high and 76% (10 cases, and 7 with no value); dielectric constant κ 4% low and 23% (13 cases, and 1 with no value). Over amorphous materials of all sorts, they were 1% high and 2% for 50 bond lengths, and 1% high and 13% for 53 coordination numbers. The index did no better than predicting no change. No formation energy or thermal conductivity was compared.", "properties": {"Young's modulus": {"bar": "missed, with an error in a change of 31%, against a bar of 22% and 143% for predicting no change", "least_change_taken_as_resolved": "37%"}, "dielectric constant κ": {"bar": "missed, with an error in a change of 23%, against a bar of 15% and 40% for predicting no change", "least_change_taken_as_resolved": "27%"}, "mean bond length": {"bar": "missed, with an error in a change of 2.7% among films, against a bar of 2% and 22% for predicting no change", "least_change_taken_as_resolved": "4%"}, "mean coordination number": {"bar": "missed, with an error in a change of 13% (15% among films), against a bar of 10% and 69% for predicting no change", "least_change_taken_as_resolved": "17%"}}, "failed": {"refractive index": "an error in a change of 76%, against a bar of 3.5% and 18% for predicting no change"}}, "atoms_in_the_cell": {"N": 36, "Si": 62}, "density_g_per_cm3": 2.671, "youngs_modulus_gpa": 184.256, "mean_coordination": 3.653, "mean_bond_length_angstrom": 1.998, "formation_energy_ev_per_atom": -0.501, "pressure_gpa": -1.986, "bulk_modulus_gpa": 122.078, "shear_modulus_gpa": 73.794, "failures": [], "structure_from_the_learned_potential": {"cubic_cell_side_angstrom": 11.176, "positions_angstrom": {"N": [[3.985, 2.001, 5.159], [8.697, 7.554, 2.565], [4.272, 8.464, 3.023], [0.469, 1.286, 2.201], [2.149, 5.93, 3.266], [0.15, 10.377, 0.463], [2.297, 9.028, 10.644], [11.057, 7.424, 9.591], [10.886, 6.081, 1.857], [3.765, 1.172, 8.397], [0.429, 4.452, 6.563], [10.792, 10.066, 3.209], [9.255, 5.048, 3.925], [11.005, 4.652, 10.682], [1.683, 0.706, 4.177], [4.477, 6.942, 7.299], [1.967, 6.294, 0.212], [3.353, 4.292, 7.038], [8.165, 2.469, 3.575], [2.553, 10.511, 2.023], [10.069, 3.386, 1.8], [1.551, 3.079, 8.959], [1.91, 8.688, 4.632], [10.733, 2.565, 4.469], [10.692, 7.28, 4.564], [1.599, 1.96, 6.558], [1.537, 5.849, 8.654], [3.961, 9.601, 8.609], [0.046, 9.852, 5.868], [1.588, 8.25, 2.009], [9.231, 0.695, 1.609], [2.902, 10.749, 6.381], [9.857, 10.253, 9.52], [1.39, 0.111, 9.123], [10.796, 1.778, 10.611], [1.626, 8.711, 7.782]], "Si": [[3.196, 7.495, 10.867], [0.692, 7.289, 8.032], [5.967, 5.755, 2.365], [4.799, 7.615, 1.535], [8.699, 8.545, 1.062], [3.802, 3.727, 5.424], [6.146, 10.933, 6.151], [1.679, 9.56, 6.27], [3.492, 2.823, 2.127], [8.601, 11.15, 8.674], [5.604, 5.104, 4.671], [11.143, 3.234, 9.698], [9.69, 8.478, 9.913], [5.954, 11.094, 2.732], [4.398, 7.905, 8.772], [4.714, 1.406, 9.861], [6.411, 7.451, 9.64], [4.709, 3.29, 0.084], [9.879, 11.014, 5.758], [4.62, 7.217, 5.536], [6.931, 2.641, 0.59], [7.001, 0.994, 10.091], [1.379, 6.566, 1.827], [0.849, 3.153, 5.373], [10.032, 10.316, 1.69], [11.134, 0.07, 10.157], [2.044, 1.55, 8.267], [7.605, 4.886, 0.774], [8.017, 9.764, 6.85], [2.284, 9.724, 9.088], [4.258, 10.871, 7.504], [11.1, 0.784, 3.864], [6.096, 5.1, 10.189], [7.26, 7.378, 3.561], [0.357, 6.336, 5.913], [10.462, 1.848, 1.16], [1.832, 4.399, 7.826], [8.213, 7.754, 8.198], [5.612, 9.059, 4.118], [1.578, 9.592, 0.898], [6.448, 8.787, 0.362], [7.018, 2.013, 6.75], [5.556, 10.948, 0.334], [8.409, 5.5, 7.332], [10.055, 4.852, 0.933], [6.858, 2.916, 4.591], [6.629, 4.108, 8.102], [0.766, 6.03, 10.195], [2.387, 6.84, 4.771], [9.602, 3.401, 3.488], [0.063, 8.942, 4.384], [2.604, 1.031, 5.52], [2.355, 4.217, 3.693], [7.763, 1.311, 2.307], [4.987, 1.854, 3.675], [4.797, 5.249, 7.247], [9.903, 6.514, 3.217], [9.299, 1.645, 7.162], [7.957, 5.587, 5.021], [2.097, 0.934, 2.492], [2.694, 9.112, 3.038], [10.084, 3.848, 7.64]]}}, "structure_relaxed_by_dft": {"cubic_cell_side_angstrom": 11.176, "positions_angstrom": {"N": [[3.981, 1.94, 5.166], [8.719, 7.556, 2.563], [4.27, 8.47, 3.025], [0.428, 1.292, 2.204], [2.174, 5.932, 3.285], [0.164, 10.382, 0.472], [2.318, 9.051, 10.636], [11.073, 7.423, 9.606], [10.893, 6.019, 1.916], [3.765, 1.177, 8.318], [0.447, 4.507, 6.552], [10.696, 9.952, 3.193], [9.139, 5.004, 3.917], [11.009, 4.636, 10.727], [1.67, 0.751, 4.149], [4.399, 6.941, 7.314], [1.967, 6.309, 0.225], [3.39, 4.275, 7.028], [8.19, 2.213, 3.667], [2.533, 10.516, 2.04], [9.953, 3.347, 1.822], [1.546, 3.081, 8.938], [1.876, 8.656, 4.618], [10.723, 2.618, 4.48], [10.678, 7.208, 4.603], [1.578, 1.975, 6.533], [1.553, 5.842, 8.678], [3.981, 9.628, 8.545], [0.026, 9.848, 5.855], [1.593, 8.242, 1.997], [9.202, 0.637, 1.533], [2.876, 10.74, 6.334], [9.877, 10.253, 9.537], [1.405, 0.128, 9.119], [10.809, 1.786, 10.614], [1.624, 8.73, 7.784]], "Si": [[3.195, 7.519, 10.868], [0.723, 7.296, 8.065], [5.978, 5.808, 2.426], [4.8, 7.642, 1.526], [8.692, 8.513, 1.045], [3.894, 3.669, 5.429], [6.151, 10.86, 5.909], [1.658, 9.551, 6.253], [3.517, 2.829, 2.128], [8.651, 0.032, 8.713], [5.631, 5.079, 4.753], [11.133, 3.241, 9.689], [9.698, 8.482, 9.909], [5.882, 11.076, 2.581], [4.415, 7.935, 8.75], [4.669, 1.402, 9.807], [6.425, 7.523, 9.61], [4.709, 3.295, 0.043], [9.912, 11.073, 5.72], [4.625, 7.233, 5.54], [6.953, 2.683, 0.578], [6.982, 1.138, 9.971], [1.378, 6.553, 1.849], [0.857, 3.194, 5.368], [10.015, 10.27, 1.668], [11.152, 0.079, 10.167], [2.04, 1.558, 8.235], [7.592, 4.921, 0.825], [8.04, 9.898, 6.838], [2.309, 9.75, 9.074], [4.278, 10.888, 7.399], [11.099, 0.883, 3.887], [6.125, 5.19, 10.206], [7.276, 7.445, 3.58], [0.397, 6.347, 5.943], [10.413, 1.83, 1.155], [1.865, 4.407, 7.829], [8.223, 7.869, 8.162], [5.653, 9.146, 4.063], [1.586, 9.594, 0.896], [6.456, 8.82, 0.337], [6.962, 2.103, 7.205], [5.543, 10.996, 0.234], [8.483, 5.639, 7.305], [10.031, 4.833, 0.966], [6.962, 1.986, 4.89], [6.731, 4.308, 8.111], [0.766, 6.014, 10.221], [2.43, 6.849, 4.785], [9.495, 3.344, 3.53], [0.019, 8.902, 4.377], [2.576, 1.026, 5.504], [2.411, 4.224, 3.727], [7.741, 1.26, 2.237], [4.995, 1.807, 3.681], [4.802, 5.284, 7.219], [9.87, 6.467, 3.246], [9.321, 1.692, 7.17], [7.889, 5.646, 5.028], [2.073, 0.948, 2.468], [2.683, 9.097, 3.035], [10.088, 3.89, 7.626]]}}, "run_times": ["melt and quenches on learned NEPs in LAMMPS, and an anneal on PET-MAD-S 1.6, 6 runs (98 to 102 atoms): 4,674 to 4,958 s each on 4 vCPUs (AMD EPYC).", "r²SCAN+rVV10 relaxation in VASP, 6 runs (98 to 102 atoms): 471 to 1,200 s each on 16 vCPUs (AMD EPYC).", "r²SCAN response to a field in VASP, with no result: 6,790 s on 16 vCPUs (AMD EPYC).", "r²SCAN+rVV10 elastic constants in VASP, 6 runs (98 to 102 atoms): 605 to 1,101 s each on 16 vCPUs (AMD EPYC, Intel Xeon).", "HSE06 levels in VASP, 4 runs (98 to 102 atoms): 133 to 180 s each on 16 vCPUs (AMD EPYC).", "r²SCAN optical spectrum in VASP, 4 runs (98 to 102 atoms): 395 to 586 s each on 16 vCPUs (AMD EPYC).", "r²SCAN response to a field in VASP, 3 runs (98 to 102 atoms): 843 to 2,887 s each on 16 vCPUs (AMD EPYC).", "r²SCAN+rVV10 force constants in VASP, 3 runs (98 to 102 atoms): 454 to 840 s each on 16 vCPUs (AMD EPYC, Intel Xeon)."]}